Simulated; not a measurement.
{"material": "amorphous Al₆₁Zr₃₉ oxide", "nominal_atomic_percent": {"Al": 22.63, "O": 62.89, "Zr": 14.47}, "how_its_cells_were_made": "The learned potential PET-MAD-S 1.6 cooled 6 melts of about 97 atoms (starting temperature 3300 to 3900 K) at 72 to 86 K/ps, with its pressure corrected to DFT's, to 45% of their starting temperature, and then to 300 K in a few ps. VASP, in r²SCAN+rVV10 without spin, then relaxed each glass's atoms and volume at 0 K. Springs kept the hot anions from pairing. So fast a quench leaves more disorder than a real glass has, and the composition may really crystallise or unmix.", "cells": 6, "density": {"method": "The volume that VASP's r²SCAN+rVV10 gave after the learned potential's quench.", "known_error": "It was 4% from the measured density (root mean square) in 45 oxide glasses and dense films.", "g_per_cm3": 4.26}, "thermal_conductivity": {"method": "Calculated by the harmonic theory of Allen and Feldman, in r²SCAN+rVV10 without spin, by our plane-wave PAW DFT code. That relaxed each cell's atoms again at its volume, to 0.003 eV/Å, and found its force constants by perturbation theory, at 500 eV and Γ. They were interpolated to 4×4×4 wavevectors, with the long-ranged forces of the Born charges. A mode's diffusivity sums its couplings to the others by the heat flux, and we gave that sum's delta function a Gaussian's standard deviation of 1.4 meV, which is four spacings of the lower half of the modes. The modes have Bose–Einstein statistics, and the structure is frozen at every temperature. Anharmonicity, the long free paths of sound waves, any electrons' heat and a film's interfaces are left out.", "known_error": "It usually reads low, and it failed its check on films. For about 55 bulk oxide glasses at room temperature, it gave a median 0.8 of the measured value, and 0.65 to 1.1 for eight in ten. About a quarter of those were measured as diffusivities, which we multiplied by our own heat capacities. For 19 oxide and nitride films the median was 0.8 too, but that range was 0.5 to 1.6, and it predicted the changes between one laboratory's films no better than assuming none. In–Zn and In–Ga–Zn oxides read 0.45 to 0.75, and no oxide of Hf or Zr could be checked. Other temperatures are nearly unchecked, and the cold values can be much lower still, as Si₃N₄'s was at 100 K.", "numerical_tests": "In tests on three to fourteen oxide cells each, other k-points, a higher cutoff or HSE06 moved the value at 300 K by under 2%. Twice the atoms moved Al₂O₃'s by 2%, and SiO₂'s by −1 ± 8%. VASP's force constants, with our own sum, agreed within 3% in two cells.", "at_300_k_w_per_m_k": 1.18, "its_standard_error_over_the_cells": 0.01, "by_cell_at_300_k_w_per_m_k": {"1": 1.15, "2": 1.25, "3": 1.18, "4": 1.16, "5": 1.17, "6": 1.17}, "thermal_diffusivity_at_300_k_mm2_per_s": 0.471, "by_temperature_w_per_m_k": {"100 K": 0.489, "150 K": 0.742, "200 K": 0.935, "250 K": 1.08, "300 K": 1.18, "400 K": 1.31, "500 K": 1.39, "600 K": 1.43}}, "minimum_thermal_conductivity": {"method": "Cahill and Pohl's formula, for comparison, with the speeds of sound from Voigt's averages of VASP's r²SCAN+rVV10 elastic constants. For those a learned potential proposed how the ions follow a strain.", "known_error": "For about 75 oxides and nitrides, the value at 300 K was a median 1.0 times the measured one, and 0.7 to 1.6 for eight in ten. Such cells' Young's moduli average about a fifth under the measured ones, so the speeds are probably a tenth low.", "longitudinal_and_transverse_speeds_km_per_s": [6.73, 3.61], "at_300_k_w_per_m_k": 1.2, "at_high_temperature_w_per_m_k": 1.5}, "thermodynamics": {"method": "Our harmonic sums over the same r²SCAN+rVV10 modes of our DFT code, at constant volume.", "known_error": "They weren't checked against measurements. They leave out anharmonicity, expansion, the glass transition and the configurational entropy.", "heat_capacity_j_per_g_k": {"100 K": 0.192, "150 K": 0.323, "200 K": 0.434, "250 K": 0.521, "300 K": 0.588, "400 K": 0.677, "500 K": 0.729, "600 K": 0.762}, "vibrational_entropy_at_300_k_j_per_k_and_mole_of_atoms": 15.4, "zero_point_energy_mev_per_atom": 81.3}, "vibrations": {"method": "Our sums over the same harmonic r²SCAN+rVV10 modes and Allen–Feldman diffusivities of our DFT code, with the cells pooled. A participation ratio is 1 where all atoms share a mode's energy equally.", "known_error": "They weren't checked against measurements. In four cells of various glasses, VASP's wavenumbers agreed within about 5 cm⁻¹ (root mean square). So small a cell describes the lowest band poorly, and overstates a localised mode's participation ratio.", "columns": ["per cent of the modes", "their mean diffusivity in mm²/s", "per cent of the conductivity at 300 K", "their mean participation ratio at Γ", "per cent of the infrared intensity at Γ, by the Born charges of every cell"], "by_wavenumber_per_cm": {"0 to 100": [3.9, 0.963, 11.5, 0.25, 0.6], "100 to 200": [13.3, 0.579, 22.5, 0.34, 3.5], "200 to 300": [16.2, 0.504, 22.3, 0.46, 10.2], "300 to 400": [15.0, 0.445, 16.3, 0.48, 16.3], "400 to 500": [13.9, 0.402, 11.9, 0.44, 18.7], "500 to 600": [11.6, 0.346, 7.2, 0.39, 16.8], "600 to 700": [9.2, 0.291, 3.9, 0.33, 13.8], "700 to 800": [8.7, 0.267, 2.7, 0.26, 12.1], "800 to 900": [6.5, 0.265, 1.6, 0.18, 6.6], "900 to 1000": [1.6, 0.157, 0.2, 0.07, 1.2], "1000 to 1100": [0.1, 0.042, 0.0, 0.02, 0.1]}}, "dielectric_response": {"method": "Perturbation theory in r²SCAN+rVV10 by our DFT code, on a shifted 2×2×2 mesh, with the ions' part from the harmonic modes at Γ. One soft mode can dominate that part in a cell, so these are medians over every cell.", "known_error": "These weren't themselves checked against measurements. In 356 oxide cells both constants were a median 2% above those of a method in VASP, whose static constant erred by about 25% against measured oxides. That one was 1.6 to 1.8 times too high for five of nine films with much La or Zr, and only 0.4 to 0.6 of the four highest measured constants, those of Nb₂O₅, SrTa₂O₆, LaLuO₃ and a bismuth borate.", "electronic_dielectric_constant": 3.64, "static_dielectric_constant": 14.5, "mean_born_charges_e": {"Al": 2.94, "O": -2.16, "Zr": 4.8}}, "run_times": ["r²SCAN+rVV10 relaxation, perturbation theory with a field and Allen–Feldman sums in our DFT code, 6 runs (97 atoms): 350 to 482 s each on 16 vCPUs (AMD EPYC)."]}